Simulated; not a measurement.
{"series": "Guests put into the same voids of amorphous W₆₄B₂₀N₁₆", "what_changes": "the guest", "about": "These values are gathered from the members' own records, and the series may have further members that aren't given here. A pair of members is compared in the methods that have both. The methods disagree on it if two put it in opposite orders, each by more than any stated margin, and it's otherwise too close to tell if one is within that margin. Signs are counted likewise. A percentage is null where the mean size is within the margin. Agreement between methods doesn't show that they're right.", "quantities": [{"quantity": "the mean solution energy of an extra atom that was put into a void, against its element, in eV", "methods_and_checks": ["Plane-wave PAW DFT, on paths that a learned potential proposed, in cells of 100 to 120 atoms that learned potentials quenched. The other methods are single points on them, and PBEsol's and RPBE's are scaled to their own volumes. This missed its check. It rests on three loose measurements of Cu's activation energy, with a mark of 25% on average. The last probably includes the energy of solution, and our mean top over the element is 58% under it. We found no value that we could use for amorphous Ta–N, Ta–Si–N, Ti–Si–N, W–N or a carbide. In 32 scored cases in metallic glasses the same barrier was on average 53% off, and too low in all. So these single hops' barriers and rates shouldn't be taken for those of long-range diffusion. No solution energy was checked. Sites differ, so in nitrides and carbides a case's mean solution energy has a standard error of about 0.24 eV (34% of its typical size), and its mean barrier one of 0.23 eV (18%). In other hosts those are 0.16 eV (26%) and 0.18 eV (16%)."], "members": [{"member": "Li", "note": "Its record has doubts on 1 of 6 places.", "r²SCAN": -0.37, "PBEsol": -0.41, "RPBE": -0.23}, {"member": "Be", "note": "Its record has doubts on 1 of 6 places.", "r²SCAN": -0.45, "PBEsol": -0.5, "RPBE": -0.42}, {"member": "B", "note": "Its record has doubts on 1 of 6 places.", "r²SCAN": -0.25}, {"member": "Na", "PBEsol": 2.67, "RPBE": 2.79}, {"member": "Mg", "note": "In 1 of 6 places it took a host atom's site. Its record has doubts on 1 of 6 places.", "r²SCAN": 0.7, "PBEsol": 0.67, "RPBE": 0.86}, {"member": "Al", "note": "In 1 of 6 places it took a host atom's site. Its record has doubts on 1 of 6 places.", "PBEsol": 0.38, "RPBE": 0.55}, {"member": "Si", "note": "In 2 of 6 places it took a host atom's site. Its record has doubts on 1 of 6 places.", "PBEsol": -0.3, "RPBE": 0.05}, {"member": "P", "note": "In 2 of 6 places it took a host atom's site. Its record has doubts on 1 of 6 places.", "PBEsol": -0.42, "RPBE": 0.01}, {"member": "K", "note": "In 2 of 6 places it took a host atom's site.", "r²SCAN": 4.39, "PBEsol": 4.29, "RPBE": 4.72}, {"member": "Ti", "note": "In 1 of 6 places it took a host atom's site. Its record has doubts on 2 of 6 places.", "r²SCAN": -1.21, "PBEsol": -1.31, "RPBE": -1.0}, {"member": "V", "note": "Its record has doubts on 2 of 6 places.", "PBEsol": -0.8, "RPBE": -0.48}, {"member": "Cr"}, {"member": "Mn"}, {"member": "Fe"}, {"member": "Co"}, {"member": "Ni"}, {"member": "Cu", "note": "Its record has doubts on 1 of 6 places.", "PBEsol": 0.44, "RPBE": 0.63}, {"member": "Zn", "note": "In 1 of 6 places it took a host atom's site.", "r²SCAN": 0.64, "PBEsol": 0.58, "RPBE": 0.85}, {"member": "Ga", "note": "In 1 of 6 places it took a host atom's site. Its record has doubts on 3 of 6 places.", "r²SCAN": 0.57, "PBEsol": 0.38, "RPBE": 0.72}, {"member": "Ge", "note": "In 3 of 6 places it took a host atom's site. Its record has doubts on 1 of 6 places.", "RPBE": 0.97}, {"member": "Y", "note": "In 4 of 6 places it took a host atom's site. Its record has doubts on 2 of 6 places.", "r²SCAN": -0.63, "PBEsol": -0.58, "RPBE": -0.44}, {"member": "Zr", "note": "Its record has doubts on 2 of 6 places.", "RPBE": -0.27}, {"member": "Nb", "note": "In 3 of 6 places it took a host atom's site. Its record has doubts on 1 of 6 places.", "r²SCAN": -0.37, "PBEsol": -0.42, "RPBE": -0.25}, {"member": "Mo", "PBEsol": 0.13, "RPBE": 0.28}, {"member": "Ru", "note": "In 2 of 6 places it took a host atom's site. Its record has doubts on 1 of 6 places.", "r²SCAN": 0.13, "PBEsol": 0.05, "RPBE": 0.19}, {"member": "Rh", "note": "In 1 of 6 places it took a host atom's site.", "r²SCAN": -0.26, "PBEsol": -0.31, "RPBE": -0.2}, {"member": "Pd", "note": "In 3 of 6 places it took a host atom's site. Its record has doubts on 1 of 6 places.", "PBEsol": 0.67, "RPBE": 0.76}, {"member": "Ag", "note": "In 2 of 6 places it took a host atom's site. Its record has doubts on 3 of 6 places.", "r²SCAN": 2.04, "PBEsol": 1.79, "RPBE": 1.98}, {"member": "In", "note": "In 3 of 6 places it took a host atom's site. Its record has doubts on 1 of 6 places.", "RPBE": 1.93}, {"member": "Sn", "note": "In 3 of 6 places it took a host atom's site. Its record has doubts on 2 of 6 places.", "PBEsol": 1.36, "RPBE": 1.67}, {"member": "Sb", "note": "In 3 of 6 places it took a host atom's site. Its record has doubts on 2 of 6 places.", "r²SCAN": 1.77, "PBEsol": 1.42, "RPBE": 1.77}, {"member": "La", "note": "In 3 of 6 places it took a host atom's site. Its record has doubts on 1 of 6 places.", "r²SCAN": 0.34, "PBEsol": 0.22, "RPBE": 0.43}, {"member": "Hf", "note": "In 3 of 6 places it took a host atom's site.", "PBEsol": -0.79, "RPBE": -0.71}, {"member": "Ta", "note": "In 1 of 6 places it took a host atom's site. Its record has doubts on 1 of 6 places.", "PBEsol": -0.18}, {"member": "W", "note": "In 1 of 6 places it took a host atom's site. Its record has doubts on 1 of 6 places.", "r²SCAN": 0.63, "PBEsol": 0.42, "RPBE": 0.62}, {"member": "Re", "note": "In 2 of 6 places it took a host atom's site. Its record has doubts on 1 of 6 places.", "RPBE": 0.54}, {"member": "Ir", "note": "In 2 of 6 places it took a host atom's site. Its record has doubts on 1 of 6 places.", "r²SCAN": 0.14, "PBEsol": 0.09, "RPBE": 0.18}, {"member": "Pt", "note": "In 2 of 6 places it took a host atom's site. Its record has doubts on 1 of 6 places.", "r²SCAN": 0.06, "RPBE": 0.13}, {"member": "Au", "note": "In 3 of 6 places it took a host atom's site. Its record has doubts on 2 of 6 places.", "PBEsol": 1.09, "RPBE": 1.39}, {"member": "Bi", "note": "In 2 of 6 places it took a host atom's site. Its record has doubts on 1 of 6 places.", "r²SCAN": 2.69, "PBEsol": 2.37, "RPBE": 2.64}]}, {"quantity": "the mean barrier of the lowest single hop that was found from where it came to rest, in eV", "methods_and_checks": ["Plane-wave PAW DFT, on paths that a learned potential proposed, in cells of 100 to 120 atoms that learned potentials quenched. The other methods are single points on them, and PBEsol's and RPBE's are scaled to their own volumes. This missed its check. It rests on three loose measurements of Cu's activation energy, with a mark of 25% on average. The last probably includes the energy of solution, and our mean top over the element is 58% under it. We found no value that we could use for amorphous Ta–N, Ta–Si–N, Ti–Si–N, W–N or a carbide. In 32 scored cases in metallic glasses the same barrier was on average 53% off, and too low in all. So these single hops' barriers and rates shouldn't be taken for those of long-range diffusion. No solution energy was checked. Sites differ, so in nitrides and carbides a case's mean solution energy has a standard error of about 0.24 eV (34% of its typical size), and its mean barrier one of 0.23 eV (18%). In other hosts those are 0.16 eV (26%) and 0.18 eV (16%)."], "members": [{"member": "Li", "note": "Its record has doubts on 1 of 6 places.", "PBEsol": 2.06, "RPBE": 1.86}, {"member": "Be", "note": "Its record has doubts on 1 of 6 places.", "r²SCAN": 0.84, "PBEsol": 0.84, "RPBE": 0.8}, {"member": "B", "note": "Its record has doubts on 1 of 6 places.", "r²SCAN": 1.31, "PBEsol": 1.27, "RPBE": 1.27}, {"member": "Na", "r²SCAN": 1.54, "PBEsol": 1.59, "RPBE": 1.51}, {"member": "Mg", "note": "In 1 of 6 places it took a host atom's site. Its record has doubts on 1 of 6 places.", "r²SCAN": 2.29, "PBEsol": 2.34, "RPBE": 2.14}, {"member": "Al", "note": "In 1 of 6 places it took a host atom's site. Its record has doubts on 1 of 6 places.", "r²SCAN": 1.42, "PBEsol": 1.34, "RPBE": 1.25}, {"member": "Si", "note": "In 2 of 6 places it took a host atom's site. Its record has doubts on 1 of 6 places.", "r²SCAN": 1.69, "PBEsol": 1.7, "RPBE": 1.56}, {"member": "P", "note": "In 2 of 6 places it took a host atom's site. Its record has doubts on 1 of 6 places.", "r²SCAN": 1.75, "PBEsol": 1.81, "RPBE": 1.6}, {"member": "K", "note": "5 of 6 places gave a value. In 2 of 6 places it took a host atom's site.", "r²SCAN": 2.7, "PBEsol": 2.74, "RPBE": 2.51}, {"member": "Ti", "note": "In 1 of 6 places it took a host atom's site. Its record has doubts on 2 of 6 places.", "RPBE": 2.22}, {"member": "V", "note": "Its record has doubts on 2 of 6 places.", "r²SCAN": 2.05, "PBEsol": 2.12, "RPBE": 1.9}, {"member": "Cr"}, {"member": "Mn"}, {"member": "Fe"}, {"member": "Co"}, {"member": "Ni"}, {"member": "Cu", "note": "Its record has doubts on 1 of 6 places.", "r²SCAN": 1.75, "PBEsol": 1.75}, {"member": "Zn", "note": "In 1 of 6 places it took a host atom's site.", "r²SCAN": 2.04, "PBEsol": 2.05, "RPBE": 1.89}, {"member": "Ga", "note": "In 1 of 6 places it took a host atom's site. Its record has doubts on 3 of 6 places.", "r²SCAN": 2.44, "PBEsol": 2.56, "RPBE": 2.23}, {"member": "Ge", "note": "In 3 of 6 places it took a host atom's site. Its record has doubts on 1 of 6 places.", "r²SCAN": 1.78, "PBEsol": 1.81, "RPBE": 1.64}, {"member": "Y", "note": "In 4 of 6 places it took a host atom's site. Its record has doubts on 2 of 6 places.", "r²SCAN": 3.93, "PBEsol": 3.75}, {"member": "Zr", "note": "Its record has doubts on 2 of 6 places.", "r²SCAN": 2.77, "PBEsol": 2.82}, {"member": "Nb", "note": "In 3 of 6 places it took a host atom's site. Its record has doubts on 1 of 6 places.", "r²SCAN": 2.79, "PBEsol": 2.71, "RPBE": 2.61}, {"member": "Mo", "PBEsol": 2.32, "RPBE": 2.23}, {"member": "Ru", "note": "In 2 of 6 places it took a host atom's site. Its record has doubts on 1 of 6 places.", "r²SCAN": 2.21, "PBEsol": 2.24, "RPBE": 2.07}, {"member": "Rh", "note": "In 1 of 6 places it took a host atom's site.", "r²SCAN": 1.93, "PBEsol": 1.9, "RPBE": 1.81}, {"member": "Pd", "note": "In 3 of 6 places it took a host atom's site. Its record has doubts on 1 of 6 places.", "r²SCAN": 1.65, "PBEsol": 1.64, "RPBE": 1.53}, {"member": "Ag", "note": "In 2 of 6 places it took a host atom's site. Its record has doubts on 3 of 6 places.", "r²SCAN": 2.22, "PBEsol": 2.25, "RPBE": 2.14}, {"member": "In", "note": "In 3 of 6 places it took a host atom's site. Its record has doubts on 1 of 6 places.", "r²SCAN": 2.66, "PBEsol": 2.7, "RPBE": 2.47}, {"member": "Sn", "note": "In 3 of 6 places it took a host atom's site. Its record has doubts on 2 of 6 places.", "r²SCAN": 3.39, "PBEsol": 3.58, "RPBE": 3.2}, {"member": "Sb", "note": "In 3 of 6 places it took a host atom's site. Its record has doubts on 2 of 6 places.", "PBEsol": 3.78, "RPBE": 3.41}, {"member": "La", "note": "3 of 6 places gave a value. In 3 of 6 places it took a host atom's site. Its record has doubts on 1 of 6 places.", "r²SCAN": 2.14, "PBEsol": 2.28, "RPBE": 1.97}, {"member": "Hf", "note": "In 3 of 6 places it took a host atom's site.", "r²SCAN": 2.9, "PBEsol": 2.88, "RPBE": 2.71}, {"member": "Ta", "note": "In 1 of 6 places it took a host atom's site. Its record has doubts on 1 of 6 places.", "r²SCAN": 2.51, "PBEsol": 2.45, "RPBE": 2.35}, {"member": "W", "note": "In 1 of 6 places it took a host atom's site. Its record has doubts on 1 of 6 places.", "PBEsol": 2.45, "RPBE": 2.25}, {"member": "Re", "note": "In 2 of 6 places it took a host atom's site. Its record has doubts on 1 of 6 places.", "PBEsol": 2.48, "RPBE": 2.29}, {"member": "Ir", "note": "In 2 of 6 places it took a host atom's site. Its record has doubts on 1 of 6 places.", "r²SCAN": 2.1, "PBEsol": 2.08, "RPBE": 2.01}, {"member": "Pt", "note": "In 2 of 6 places it took a host atom's site. Its record has doubts on 1 of 6 places.", "r²SCAN": 2.06, "PBEsol": 2.01, "RPBE": 1.92}, {"member": "Au", "note": "In 3 of 6 places it took a host atom's site. Its record has doubts on 2 of 6 places.", "r²SCAN": 2.07, "PBEsol": 2.07, "RPBE": 1.94}, {"member": "Bi", "note": "In 2 of 6 places it took a host atom's site. Its record has doubts on 1 of 6 places.", "PBEsol": 3.78, "RPBE": 3.4}]}, {"quantity": "the mean energy at that hop's top, against the guest's element, in eV", "methods_and_checks": ["Plane-wave PAW DFT, on paths that a learned potential proposed, in cells of 100 to 120 atoms that learned potentials quenched. The other methods are single points on them, and PBEsol's and RPBE's are scaled to their own volumes. This missed its check. It rests on three loose measurements of Cu's activation energy, with a mark of 25% on average. The last probably includes the energy of solution, and our mean top over the element is 58% under it. We found no value that we could use for amorphous Ta–N, Ta–Si–N, Ti–Si–N, W–N or a carbide. In 32 scored cases in metallic glasses the same barrier was on average 53% off, and too low in all. So these single hops' barriers and rates shouldn't be taken for those of long-range diffusion. No solution energy was checked. Sites differ, so in nitrides and carbides a case's mean solution energy has a standard error of about 0.24 eV (34% of its typical size), and its mean barrier one of 0.23 eV (18%). In other hosts those are 0.16 eV (26%) and 0.18 eV (16%)."]}]}